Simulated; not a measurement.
{"formula": "Ni3GaAl2", "space_group": "P4/mmm", "property": "Bader charges", "method": {"name": "r²SCAN, with Bader's analysis of the density", "program": "our DFT code", "known_error": "In our tests on over 100 crystals, our DFT code's and VASP's mean charges of an element differed by 0.01 e in the median, and by about 0.3 e at most, in perchlorates, where our DFT code's match a calculation with all the electrons."}, "notes": ["Sites are numbered by element in the order of the structure's list, and are given only where an element's atoms differ by 0.05 e or more.", "A Bader charge is not an oxidation state: in a salt it's usually smaller, and in an alloy it also counts how the atoms share the space.", "Our own script averages the atoms' charges, and gives any maximum of the density on a bond between two like atoms of a non-metal or metalloid to those atoms.", "Electrons between the atoms, as in an electride, count as an atom's unless the density has a maximum there."], "values": {"mean_charges_e": {"Ni": -1.35, "Ga": 0.28, "Al": 1.88}, "charges_of_unlike_sites_e": {"Ni1": -1.87, "Ni2": -1.09}, "mean_basin_volumes_Å3": {"Ni": 15.7, "Ga": 12.0, "Al": 5.8}}, "structure": {"cell": {"a": 2.873, "c": 8.568}, "sites": [["Ni", "1a", 0, 0, 0], ["Ni", "2g", 0, 0, 0.3327], ["Ga", "1d", 0.5, 0.5, 0.5], ["Al", "2h", 0.5, 0.5, 0.166]], "relaxed_in": "r²SCAN", "starting_structure": "a calculated one from the Alexandria database"}, "ground_state": {"method": "r²SCAN", "program": "our DFT code", "energy_above_hull_meV_per_atom": 10, "magnetic_order": "none"}, "run_times": {"this_property": ["Our DFT code, r²SCAN single point with Bader charges (6 atoms, 1,152 k-points): 20 s on 4 vCPUs (AMD EPYC)."]}}